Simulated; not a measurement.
{"material": "amorphous SiO₂/largely crystalline HfO₂ with an oxide layer of 75% V and 25% Nb", "family": "dipole layers between amorphous silica and largely crystalline hafnia", "design": {"dopant": "V", "codopant": "Nb", "share": 25}, "added_cations_1e14_per_cm2": {"Nb": 1.81, "V": 5.44}, "method": "Learned potentials made this structure. NEP89 quenched the two films, and PET-MAD relaxed them, and then, with every mass set to 25 u, melted the middle of the stack at 5000 K, held it at 3200 K for 4.5 ps, cooled it to 1400 K in 9 ps and then to 100 K, and relaxed it. r²SCAN at 500 eV (PAW, Γ point, dipole correction) then relaxed it for up to 12 steps, towards 0.12 eV/Å. Atoms tagged 0 stayed where the potentials put them, and those tagged 2 moved as one body. The undoped stacks' and crystalline oxides' values were calculated beforehand in the DFT code, with the same PAW files. A threshold shift is the vacuum step of a blank, which is the same stack with a layer of HfO₂, less this stack's.", "check_against_measurements": "This method missed its check: for six elements, differences between mean shifts were 0.32 V off, where 0.25 was allowed and predicting no change gives 0.44. That supports a large change's direction, and not its size. The other quantities are unchecked. No measured shift was compared for Nb. No measured shift was compared for V.", "limits": "There is no silicon channel, gate metal or fixed charge, and the layer was put at the interface by hand. The potentials have no explicit long-range electrostatics. PET-MAD's energies favour large dipoles more than r²SCAN's do, so it probably exaggerates differences between layers. The slab's free faces can set its gap. The melt's height is fixed by an assumed volume for each oxide, which the added thickness mostly repeats.", "note": "This is one small glass. Its step scatters from glass to glass by 0.6 to 1.2 V, depending on the layer, so only the mean of many is a prediction. A state's shares are as the DFT code divides it among the atoms, and another division would give other shares.", "zero_of_the_shifts": "The blank only adds HfO₂ to HfO₂, which should shift nothing, yet its vacuum step lies 0.26 ± 0.05 V from that of the stack with no layer, for an unknown cause. So the zero of these shifts is unsure by about that much, and those from the blank were mostly more negative than the measured ones.", "threshold_shift_of_all_cells_V": {"mean": -0.271, "standard_error": 0.072, "cells": 125, "mean_from_the_stack_with_no_layer": -0.012}, "r2SCAN": {"vacuum_step_hafnia_less_silica_eV": -1.301, "slab_gap_eV": 2.603, "highest_filled_state_shares": {"Si": 0.0, "O": 0.95, "Hf": 0.05, "Nb": 0.0, "V": 0.0}, "lowest_empty_state_shares": {"Si": 0.0, "O": 0.26, "Hf": 0.04, "Nb": 0.01, "V": 0.69}, "threshold_shift_V": -0.631, "largest_force_left_eV_per_angstrom": 0.141, "dopants": {"Nb": {"effective_coordination_number": 4.37, "oxygen_bond_angstrom": 1.917, "share_of_its_oxygens_on_Si": 0.38, "share_of_its_oxygens_on_Hf": 0.38}, "V": {"effective_coordination_number": 3.85, "oxygen_bond_angstrom": 1.722, "share_of_its_oxygens_on_Si": 0.16, "share_of_its_oxygens_on_Hf": 0.72}}, "Si_O_Si_bridges": 44, "oxygens_on_one_Si": 8, "O_O_bonds": 0}, "structure_from_the_learned_potentials": {"cell_angstrom": [10.5, 10.5, 30.0], "elements": "Si O O O O Si Si O O O Si O Si O O Si Si O Si Si O O O O O O O Si O O Si O O O O O O O Si O Si Si O O Si O Si O O O O Si O O O O Si O O O Si O O Si O O Si O O Si Si Si O Hf Hf O O O O O O O O Hf O Hf O O O O O Hf O Hf O Hf O O O O O Hf Hf O O Hf Hf O O O O O Hf Hf O O O O Hf Hf O O O O Hf Hf O O O O Hf Hf O O Hf Hf O Hf Hf O O O Hf O O O O O O Nb O O Nb O O O O O O O V V O O O V O O V O V V", "tags": "0000010110110111001010101011001011000011011001010110110111100001101001002212221211111122212121211221211122121112221111221221121112222221122122111111111111111111111111111111", "positions_angstrom": [[2.89, 8.423, 5.802], [7.888, 6.806, 6.151], [8.286, 2.009, 7.129], [9.665, 8.575, 5.654], [4.387, 8.602, 5.227], [8.986, 2.753, 11.469], [6.776, 9.222, 8.684], [4.187, 3.531, 9.657], [6.329, 4.842, 13.512], [8.072, 8.752, 7.82], [0.18, 9.46, 12.097], [0.12, 5.416, 10.662], [1.938, 3.24, 6.87], [7.261, 0.071, 9.443], [8.736, 6.335, 13.318], [9.138, 5.332, 9.942], [1.843, 8.073, 8.344], [3.144, 2.26, 6.39], [8.304, 7.302, 12.083], [1.388, 6.0, 6.344], [5.954, 2.045, 10.572], [4.971, 0.527, 5.637], [1.59, 8.696, 12.288], [1.742, 9.541, 5.445], [3.652, 4.239, 13.984], [8.966, 5.626, 8.339], [8.288, 6.488, 10.685], [5.232, 4.125, 14.464], [0.643, 9.047, 7.802], [0.4, 2.81, 6.565], [0.572, 1.192, 10.067], [2.182, 4.626, 6.107], [4.189, 8.23, 11.687], [8.192, 10.432, 16.235], [7.006, 9.18, 5.392], [5.868, 2.868, 6.082], [1.496, 6.551, 7.876], [10.315, 5.756, 6.047], [2.639, 7.863, 11.397], [6.127, 8.287, 9.841], [8.16, 8.385, 6.226], [6.853, 0.751, 10.855], [8.162, 1.357, 11.563], [10.125, 0.452, 6.175], [8.85, 5.644, 6.715], [2.18, 1.501, 9.979], [0.329, 9.528, 6.265], [2.24, 8.188, 9.868], [4.987, 1.571, 8.141], [10.485, 2.304, 11.097], [2.391, 6.314, 11.727], [9.874, 1.693, 7.146], [0.267, 10.248, 10.694], [6.007, 10.178, 11.716], [2.157, 7.042, 5.367], [6.78, 7.793, 12.334], [5.735, 8.6, 11.397], [2.178, 3.836, 11.119], [9.379, 8.507, 12.037], [5.635, 9.435, 7.557], [4.702, 1.822, 6.548], [6.578, 3.609, 8.443], [3.113, 8.473, 7.42], [1.354, 5.075, 11.685], [2.9, 0.721, 14.22], [1.97, 3.516, 8.454], [2.659, 3.065, 9.823], [10.328, 1.296, 8.631], [8.047, 4.34, 6.251], [5.471, 2.705, 9.201], [7.188, 3.207, 6.973], [5.518, 9.542, 5.944], [3.45, 2.146, 22.945], [10.449, 0.676, 24.338], [1.683, 7.675, 19.468], [6.945, 2.146, 22.95], [5.194, 4.634, 24.715], [5.2, 7.075, 24.766], [1.617, 8.72, 14.965], [5.201, 9.883, 24.711], [4.013, 4.569, 18.49], [3.156, 2.288, 19.556], [1.619, 8.71, 21.142], [3.434, 0.535, 20.893], [5.625, 10.234, 18.844], [6.887, 0.861, 17.628], [10.446, 4.674, 22.758], [10.444, 7.397, 22.953], [10.454, 9.925, 22.754], [7.146, 1.867, 19.513], [1.702, 9.88, 24.709], [4.163, 9.471, 17.628], [3.446, 4.675, 22.76], [3.367, 4.279, 20.527], [10.447, 2.149, 22.952], [6.963, 4.521, 20.618], [1.607, 0.921, 21.376], [3.447, 7.395, 22.955], [8.695, 4.634, 24.714], [8.367, 5.999, 20.489], [6.952, 7.393, 22.947], [10.456, 4.9, 20.607], [8.796, 7.726, 19.406], [8.917, 0.954, 20.806], [1.701, 1.822, 24.762], [3.45, 0.676, 24.336], [2.003, 1.478, 18.186], [8.693, 7.078, 24.773], [8.647, 8.832, 21.07], [8.166, 9.975, 18.682], [5.31, 0.906, 21.31], [3.453, 9.92, 22.755], [6.948, 5.927, 24.342], [8.696, 3.264, 23.24], [2.805, 2.881, 16.288], [6.664, 4.514, 18.535], [6.727, 7.564, 18.908], [2.153, 5.886, 20.258], [6.946, 0.678, 24.341], [8.697, 8.514, 23.238], [5.27, 5.986, 20.603], [1.695, 4.63, 24.714], [8.701, 9.886, 24.706], [5.203, 3.561, 21.132], [4.238, 1.44, 15.548], [1.697, 8.511, 23.238], [2.91, 0.335, 16.762], [8.659, 2.077, 17.71], [10.471, 6.552, 19.386], [5.195, 1.827, 24.768], [5.196, 3.266, 23.24], [5.2, 8.512, 23.239], [1.691, 7.072, 24.768], [6.948, 9.923, 22.757], [10.442, 5.926, 24.343], [6.963, 0.09, 20.669], [1.56, 3.634, 21.154], [1.698, 3.264, 23.238], [3.444, 5.925, 24.345], [0.338, 0.093, 16.562], [8.695, 1.826, 24.767], [6.948, 4.671, 22.759], [0.097, 10.319, 20.73], [10.107, 3.695, 19.056], [2.779, 10.24, 19.096], [0.016, 9.047, 19.119], [1.884, 5.708, 15.641], [8.705, 3.512, 21.042], [8.559, 3.85, 10.334], [1.971, 4.046, 14.819], [1.688, 7.878, 17.42], [8.372, 4.542, 15.342], [1.14, 0.486, 14.835], [0.816, 2.35, 14.801], [0.225, 1.244, 19.089], [1.019, 4.647, 13.228], [5.414, 2.394, 17.273], [5.428, 0.004, 16.299], [3.925, 8.002, 16.146], [9.142, 8.089, 17.161], [5.338, 4.115, 17.586], [9.131, 2.249, 19.32], [5.45, 8.717, 21.073], [3.876, 7.828, 18.966], [8.861, 3.454, 12.919], [2.293, 7.544, 15.908], [0.064, 10.46, 13.383], [5.505, 2.548, 14.493], [8.092, 4.767, 13.811], [5.31, 4.814, 15.957], [9.315, 9.724, 17.27], [5.353, 7.499, 19.875]]}, "structure_after_r2SCAN": {"cell_angstrom": [10.5, 10.5, 30.0], "elements": "Si O O O O Si Si O O O Si O Si O O Si Si O Si Si O O O O O O O Si O O Si O O O O O O O Si O Si Si O O Si O Si O O O O Si O O O O Si O O O Si O O Si O O Si O O Si Si Si O Hf Hf O O O O O O O O Hf O Hf O O O O O Hf O Hf O Hf O O O O O Hf Hf O O Hf Hf O O O O O Hf Hf O O O O Hf Hf O O O O Hf Hf O O O O Hf Hf O O Hf Hf O Hf Hf O O O Hf O O O O O O Nb O O Nb O O O O O O O V V O O O V O O V O V V", "tags": "0000010110110111001010101011001011000011011001010110110111100001101001002212221211111122212121211221211122121112221111221221121112222221122122111111111111111111111111111111", "positions_angstrom": [[2.89, 8.423, 5.802], [7.888, 6.806, 6.151], [8.286, 2.009, 7.129], [9.665, 8.575, 5.654], [4.387, 8.602, 5.227], [8.936, 2.804, 11.487], [6.776, 9.222, 8.684], [4.185, 3.545, 9.642], [6.244, 4.901, 13.614], [8.072, 8.752, 7.82], [0.142, 9.542, 12.158], [0.121, 5.439, 10.588], [1.938, 3.24, 6.87], [7.259, 0.073, 9.44], [8.676, 6.334, 13.332], [9.119, 5.367, 9.942], [1.843, 8.073, 8.344], [3.144, 2.26, 6.39], [8.295, 7.331, 12.106], [1.388, 6.0, 6.344], [5.934, 2.045, 10.563], [4.971, 0.527, 5.637], [1.595, 8.837, 12.321], [1.742, 9.541, 5.445], [3.517, 4.675, 13.954], [8.966, 5.626, 8.339], [8.311, 6.553, 10.686], [5.016, 4.265, 14.483], [0.643, 9.047, 7.802], [0.4, 2.81, 6.565], [0.534, 1.244, 10.092], [2.182, 4.626, 6.107], [4.163, 8.266, 11.677], [7.877, 10.268, 16.257], [7.006, 9.18, 5.392], [5.868, 2.868, 6.082], [1.496, 6.551, 7.876], [10.315, 5.756, 6.047], [2.594, 7.945, 11.417], [6.114, 8.294, 9.838], [8.16, 8.385, 6.226], [6.847, 0.762, 10.845], [8.147, 1.387, 11.546], [10.125, 0.452, 6.175], [8.85, 5.644, 6.715], [2.148, 1.543, 10.032], [0.329, 9.528, 6.265], [2.2, 8.231, 9.876], [4.987, 1.571, 8.141], [10.446, 2.388, 11.09], [2.286, 6.414, 11.763], [9.874, 1.693, 7.146], [0.197, 10.317, 10.743], [6.002, 10.189, 11.704], [2.157, 7.042, 5.367], [6.763, 7.813, 12.33], [5.715, 8.614, 11.392], [2.211, 3.927, 11.099], [9.387, 8.524, 12.098], [5.635, 9.435, 7.557], [4.702, 1.822, 6.548], [6.578, 3.609, 8.443], [3.113, 8.473, 7.42], [1.322, 5.127, 11.646], [2.637, 0.682, 14.25], [1.97, 3.516, 8.454], [2.655, 3.094, 9.832], [10.328, 1.296, 8.631], [8.047, 4.34, 6.251], [5.463, 2.713, 9.195], [7.188, 3.207, 6.973], [5.518, 9.542, 5.944], [2.96, 2.128, 23.069], [9.96, 0.657, 24.462], [1.427, 7.651, 19.584], [6.456, 2.127, 23.073], [4.705, 4.615, 24.838], [4.711, 7.056, 24.889], [1.131, 8.766, 15.061], [4.712, 9.864, 24.835], [3.698, 4.364, 18.486], [2.564, 2.184, 19.551], [1.342, 8.742, 21.253], [2.863, 0.294, 21.016], [5.243, 10.116, 18.84], [6.523, 0.704, 17.623], [9.957, 4.655, 22.881], [9.954, 7.379, 23.076], [9.965, 9.906, 22.877], [6.651, 1.748, 19.511], [1.212, 9.862, 24.832], [3.767, 9.455, 17.564], [2.957, 4.656, 22.883], [2.9, 4.16, 20.508], [9.958, 2.13, 23.075], [6.466, 4.538, 20.737], [1.079, 0.893, 21.371], [2.958, 7.376, 23.079], [8.206, 4.615, 24.837], [7.976, 5.946, 20.582], [6.462, 7.375, 23.07], [9.822, 4.773, 20.748], [8.512, 7.658, 19.515], [8.332, 0.909, 20.945], [1.212, 1.803, 24.885], [2.961, 0.657, 24.46], [1.426, 1.132, 18.371], [8.204, 7.059, 24.896], [8.283, 8.758, 21.174], [7.89, 9.933, 18.716], [4.719, 0.921, 21.325], [2.964, 9.901, 22.878], [6.458, 5.909, 24.466], [8.206, 3.245, 23.364], [2.879, 3.132, 15.95], [6.336, 4.428, 18.647], [6.473, 7.604, 18.994], [2.216, 5.96, 20.188], [6.457, 0.659, 24.464], [8.208, 8.495, 23.361], [5.015, 6.078, 20.658], [1.206, 4.611, 24.837], [8.212, 9.868, 24.829], [4.726, 3.586, 21.23], [4.025, 1.48, 15.494], [1.207, 8.492, 23.361], [2.587, 0.534, 16.797], [8.196, 1.991, 17.719], [10.23, 6.486, 19.708], [4.706, 1.808, 24.891], [4.707, 3.247, 23.364], [4.711, 8.493, 23.362], [1.202, 7.054, 24.891], [6.459, 9.905, 22.88], [9.953, 5.907, 24.467], [6.357, 0.09, 20.767], [1.056, 3.73, 21.215], [1.209, 3.245, 23.361], [2.955, 5.907, 24.468], [0.051, 0.151, 16.759], [8.206, 1.808, 24.891], [6.459, 4.653, 22.882], [-0.509, 10.262, 20.857], [9.464, 3.64, 19.145], [2.359, 10.031, 19.134], [-0.321, 8.982, 19.269], [1.538, 5.804, 15.679], [8.159, 3.463, 21.204], [8.506, 3.91, 10.362], [1.845, 4.204, 14.783], [1.438, 7.962, 17.525], [8.338, 4.578, 15.38], [0.917, 0.57, 14.957], [0.676, 2.412, 14.968], [-0.391, 1.157, 19.23], [0.902, 4.656, 13.145], [5.196, 2.32, 17.213], [5.084, -0.068, 16.282], [3.523, 8.077, 16.033], [8.904, 7.996, 17.291], [5.07, 4.03, 17.609], [8.563, 2.156, 19.359], [4.962, 8.765, 21.15], [3.661, 7.795, 18.873], [8.746, 3.475, 12.945], [1.887, 7.6, 15.95], [-0.062, 10.56, 13.42], [5.153, 2.661, 14.39], [7.998, 4.793, 13.861], [5.182, 4.82, 16.031], [9.006, 9.65, 17.342], [5.054, 7.56, 19.893]]}, "run_times": ["melt and quench of 2 cells with the learned potential PET-MAD, 64 runs (172 atoms): 3,737 to 7,446 s each on 4 vCPUs (AMD EPYC, Intel Xeon).", "r²SCAN relaxation, 128 runs (172 atoms): 113 to 1,363 s each on 16 vCPUs (AMD EPYC, Intel Xeon).", "HSE06 single point, 4 runs (172 atoms): 660 to 1,230 s each on 16 vCPUs (AMD EPYC, Intel Xeon)."]}